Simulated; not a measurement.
{"formula": "Ce2Sm2C2I2Br3", "space_group": "C2/m", "property": "Bader charges", "method": {"name": "r²SCAN+rVV10, with Bader's analysis of the density", "program": "our DFT code", "known_error": "In our tests on ten compounds of lanthanides with 4f in the core, our DFT code's charge on the lanthanide was 0.03 to 0.08 e higher than VASP's, and no other element's differed by more."}, "notes": ["A Bader charge is not an oxidation state: in a salt it's usually smaller, and in an alloy it also counts how the atoms share the space.", "Our own script averages the atoms' charges, and gives any maximum of the density on a bond between two like atoms of a non-metal or metalloid to those atoms.", "Electrons between the atoms, as in an electride, count as an atom's unless the density has a maximum there.", "The values leave out spin–orbit coupling.", "The remaining notes are on the crystal's structure and ground state.", "Sm is calculated as trivalent, with its 4f electrons held in the core, so their moment and levels are left out. Its PAW file is pslibrary's, regenerated with an added f projector that was set by agreement with VASP.", "The ground state's values with spin–orbit coupling are our DFT code's without it, plus the changes that VASP finds in r²SCAN, since our DFT code can't add it with our PAW files that hold 4f electrons in the core.", "r²SCAN+rVV10 can give a metal moments that are too large, or that the real one lacks, and can choose the wrong order."], "caution": "The crystal's structure or ground state is in some doubt; see the notes after the results.", "values": {"mean_charges_e": {"Ce": 1.6, "Sm": 1.64, "C": -1.39, "I": -0.73, "Br": -0.75}, "mean_basin_volumes_Å3": {"Ce": 21.7, "Sm": 19.6, "C": 15.3, "I": 43.5, "Br": 37.0}}, "structure": {"cell": {"a": 19.577, "b": 3.954, "c": 8.275, "beta": 103.21}, "sites": [["Ce", "4i", 0.4978, 0, 0.2968], ["Sm", "4i", 0.1541, 0, 0.5885], ["C", "4i", 0.0366, 0, 0.5194], ["I", "4i", 0.3307, 0, 0.6965], ["Br", "2a", 0, 0, 0], ["Br", "4i", 0.3371, 0, 0.1497]], "relaxed_in": "r²SCAN+rVV10", "starting_structure": "a calculated one from the Open Quantum Materials Database"}, "ground_state": {"method": "r²SCAN+rVV10", "program": "our DFT code", "energy_above_hull_meV_per_atom": 0, "magnetic_order_without_the_4f_moments_of_Sm": "ferromagnetic", "kind_of_order_is_decided_in_this_method": false}, "notes_on_the_results": {"notes": ["The remaining notes are on the crystal's structure and ground state.", "r²SCAN leaves the 4f electron of trivalent Ce at the Fermi level, which can make an insulator a metal. A partly filled 4f shell has several states in r²SCAN, and a calculation can end in one that is up to 0.1 eV per atom above the lowest. Sm is really divalent in salts such as its diiodide, but is held trivalent here. This crystal's salt-forming anions can't take three electrons from each Sm, so it may really hold Sm²⁺, with another gap, volume and energy, or lie above a mixture that does.", "The magnetic order is undecided, since the lowest states are too close to rank with confidence."]}, "run_times": {"this_property": ["Our DFT code, r²SCAN+rVV10 single point with Bader charges, with its SCF unconverged (22 atoms, 240 k-points, spin-polarised): 10 min on 16 vCPUs (AMD EPYC).", "Our DFT code, r²SCAN+rVV10 single point with Bader charges (22 atoms, 240 k-points, spin-polarised): 66 min on 32 vCPUs (Intel Xeon).", "Together these used 38 vCPU-hours."]}}